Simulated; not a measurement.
{"formula": "Ca2Au7Ga2", "space_group": "C2/m", "property": "orbital make-up of the electronic states", "method": {"name": "r²SCAN, with Löwdin's projections of the states", "program": "our DFT code", "known_error": "In our tests on 61 crystals, our DFT code and VASP agreed within 0.05 eV on a centre and 1 point on a share nine times in ten, but another choice of orbitals often changes a share by 10 to 60% of itself, and typically moves a centre by 0.1 eV, or by 0.3 for an early metal's d and 0.7 for a metal's p."}, "notes": ["Our DFT code projects the states on free atoms' orbitals, made orthogonal by Löwdin's method, and our own script averages over energy, so counts and shares are approximate.", "A shell's centre is the mean energy of the middle 80% of its filled states, over all its element's atoms, and its marks are the means around their 10% and 90% points. Its count includes its share of the bonds, so a formally empty shell has one too.", "Energies are from the Fermi level, and states are counted down to −12 eV, or −17 for Ga 4s and Ga 4p. A shell may have gaps between its marks, so its centre is a mean and needn't be a level. Weight in a distant band can pull a mark far out, and the centre too.", "Densities of states are of both spins, and are converged to about 5%, except beside narrow peaks and in dips. Those at the Fermi level are averaged over about 0.1 eV, so beside a steep edge they take in its tail.", "The rest of the states lies in shells that aren't named, such as most elements' outer s, or in no orbital, as between the atoms. Most metals' empty p shells aren't projected on, so their neighbours' counts and shares take in part of that weight.", "The empty d shell of Ca is projected on for the shares, and not for the counts.", "The d shell of Ca is wide enough to take in part of the neighbours' states, so its weight at the Fermi level can be too high.", "These states are calculated without spin–orbit coupling, which would split Au 5d."], "values": {"filled_shells": {"Au 5d": {"electrons_per_atom": 9.7, "centre_eV": -4.79, "lower_mark_eV": -6.3, "upper_mark_eV": -3.2}, "Ga 4s": {"electrons_per_atom": 1.5, "centre_eV": -6.69, "lower_mark_eV": -9.3, "upper_mark_eV": -1.4}, "Ga 4p": {"electrons_per_atom": 2.6, "centre_eV": -3.6, "lower_mark_eV": -7.0, "upper_mark_eV": -0.5}}, "states_at_the_fermi_level_per_eV_per_atom": 0.34, "mean_states_per_eV_per_atom_in_ranges_from_the_fermi_level": {"−1.5 to 0 eV": 0.31, "−0.3 to 0 eV": 0.32, "0 to 0.3 eV": 0.38, "0 to 1.5 eV": 0.36}, "shares_at_the_fermi_level_percent": {"Ga 4p": 29, "Ca 3d": 18, "Au 5d": 14, "Ga 4s": 4, "the rest": 35}, "states_at_the_fermi_level_per_eV_per_atom_of_its_element": {"Ca 3d": 0.33, "Au 5d": 0.077, "Ga 4s": 0.079, "Ga 4p": 0.53}}, "structure": {"cell": {"a": 10.272, "b": 9.157, "c": 5.378, "beta": 116.48}, "sites": [["Ca", "4g", 0, 0.2465, 0], ["Au", "2c", 0, 0, 0.5], ["Au", "4i", 0.2778, 0, 0.0085], ["Au", "8j", 0.1605, 0.2569, 0.6431], ["Ga", "4i", 0.2763, 0, 0.5152]], "relaxed_in": "r²SCAN", "starting_structure": "a calculated one from the Alexandria database"}, "ground_state": {"method": "r²SCAN", "program": "our DFT code", "energy_above_hull_meV_per_atom": 75, "magnetic_order": "none"}, "notes_on_the_results": {"notes": ["Within 1.5 eV of the Fermi level the density of states, per eV and atom and averaged over about 0.1 eV, is highest (0.46) at +0.40 eV. Within 1.5 eV of the Fermi level it is lowest (0.25) at +1.30 eV."]}, "run_times": {"this_property": ["Our DFT code, r²SCAN single point with density of states, 2 runs (11 atoms, 288 k-points, 1,400-point k-mesh for the density of states): 45 to 60 s each on 16 vCPUs.", "Of these, the runs added for the analysis of the shells (methods run: r²SCAN) used 16 vCPU-minutes.", "Of these, the runs added for the analysis of the Fermi level (methods run: r²SCAN) used 12 vCPU-minutes.", "A calculation may also rest on runs that weren't added for it."]}}